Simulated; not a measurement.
{"fragment": "C2H5", "formula": "C2H5", "face": "D0₂₃-ZrAl₃(110)", "about": "Part of a network of reactions for the thermal atomic layer deposition of ZrAl3 on itself. The slab was cut from the crystal at rev-vdW-DF2's lattice (a = 4.007, c = 17.296 Å), and is 8.6 Å thick, with its lowest 57% of atoms held and Al outermost. In rev-vdW-DF2 it had the lowest surface energy of 26 endings of 5 low-index faces that aren't polar, each in its smallest cell, at chemical potentials midway between those of the film's equilibria with its two neighbouring solids. In rev-vdW-DF2's tests of this slab with Cl, CO and an adatom, a finer k-mesh than the energies' moved an energy of adsorption by up to 0.03 eV (1.9%), a wider cell (where the site was the same) by 0.01 eV (0.7%), and more held layers by 0.05 eV (3.6%), where the percentages are of those energies' mean size. The film is taken to be this form of the crystal, though it may grow in another, or be amorphous.", "method": "Plane-wave PAW DFT. rev-vdW-DF2 made the structures and vibrations, from starts that learned potentials proposed, and r²SCAN+rVV10, optB88-vdW and RPBE are single points on those structures. optB88-vdW is close kin to rev-vdW-DF2, so their agreement shows little, and RPBE has no dispersion, so it binds large fragments too weakly. A star marks what is adsorbed. Each fragment is alone in its cell on a clean face, where a film that grows is crowded and rough. Energies are electronic, with no zero-point energy unless they say so. The slab is Al66Zr18, with its lowest 48 atoms held, in a cell of 1.47 nm² by 25 Å, with a dipole correction. Its k-mesh is 2×2 shifted for structures and 3×3 shifted for energies, which are extrapolated from a Gaussian smearing of 0.2 eV. Each energy had a search for lower electronic states. rev-vdW-DF2's also tested for a magnet, and the other methods have spin only where it found one. Free molecules and solids were relaxed in rev-vdW-DF2 too, in cells and meshes of their own, and each method has one cutoff for them and the slab. Atoms count as bonded within 1.22 times the sum of their covalent radii plus 0.1 Å, and hollows of different stacking aren't told apart. Wavenumbers are with the slab held still, so by the reduced mass the stretch of a bond to one of its atoms is too low, by up to about half where that atom is much the lighter.", "search": "The learned potential PET-MAD relaxed 40 starts, which were made by docking it at random sites. It then tried 16 changes to the lowest. Another learned potential relaxed 96 more starts. DFT relaxed 5 of the proposed structures.", "known_errors": ["Against 9 binding energies of H, O and small molecules on Ru, Rh and Ir, derived from measurements, the mean absolute error was 0.33 eV (29% of the mean size) in rev-vdW-DF2, 0.49 (43%) in r²SCAN+rVV10, 0.33 (29%) in optB88-vdW and 0.29 (25%) in RPBE. In rev-vdW-DF2, all of them were too strong. RPBE's error is mostly that of NH₃ and two alkanes, which it binds too weakly or not at all. In rev-vdW-DF2, 7 differences between them of over 0.2 eV (0.61 on average) were 25% off, and 100% had the right sign. So rev-vdW-DF2 missed our pass mark (0.2 eV and 25%, with differences under 50% off and 85% right in sign). Trends between faces are barely tested. No measured case had a halogen, a precursor or a large ligand, or was on Mo or a compound.", "A random 75 early fragments were searched again, about three times as hard and from another seed. In rev-vdW-DF2 that found a state over 0.1 eV lower (3% of a mean formation energy) in 6 of them, by at most 0.8 eV. The larger ones among them had had about 50 to 65 starts on PET-MAD, where later ones have 112."], "formation_energy_eV": {"reaction": "2 CH4(g) → C2H5* + 1.5 H2(g)", "rev-vdW-DF2": 0.95, "r²SCAN+rVV10": 1.09, "optB88-vdW": 0.89, "RPBE": 1.47, "range": "0.58 eV, 53% of their mean size (0.20 eV without RPBE)", "signs": "agree"}, "in_rev-vdW-DF2": {"bonded": "C to 1 Al", "bonds_to_the_slab_Å": {"C1–Al(s)": [2.02]}, "own_bonds_Å": {"C1–H2": 1.11, "C1–H3": 1.1, "C1–C4": 1.53, "C4–H5": 1.1, "C4–H6": 1.1, "C4–H7": 1.1}, "bader_charge_e": -0.71, "bader_charges_e": {"C1": -0.63, "H2": -0.02, "H3": -0.03, "C4": 0.03, "H5": -0.03, "H6": -0.02, "H7": -0.01}, "work_function_eV": {"clean": 4.21, "with_it": 4.26}, "largest_move_of_a_slab_atom_Å": 0.24, "structure_Å": "C1 0.00 0.00 2.22; H2 -0.96 -0.28 2.70; H3 0.14 1.07 2.45; C4 1.15 -0.84 2.79; H5 2.12 -0.56 2.34; H6 1.00 -1.91 2.59; H7 1.25 -0.71 3.88; Al(s) -0.33 -0.25 0.24"}, "run_times": ["a search for a fragment's poses with the learned potential PET-MAD (91 atoms): 189 s on 16 vCPUs (AMD EPYC).", "relaxations with a learned potential, and not DFT (91 atoms): 14 s on one shared H100.", "rev-vdW-DF2 relaxation of a slab, 6 runs (84 to 91 atoms): 34 to 558 s each on 16 vCPUs (AMD EPYC, Intel Xeon).", "rev-vdW-DF2 single point on a slab, with a search for lower electronic states, 3 runs (84 to 91 atoms): 63 to 605 s each on 16 vCPUs (AMD EPYC, Intel Xeon).", "r²SCAN+rVV10 single point on a slab, with a search for lower electronic states, 2 runs (84 to 91 atoms): 99 to 259 s each on 16 vCPUs (AMD EPYC, Intel Xeon).", "optB88-vdW single point on a slab, with a search for lower electronic states, 2 runs (84 to 91 atoms): 56 to 162 s each on 16 vCPUs (AMD EPYC, Intel Xeon).", "RPBE single point on a slab, with a search for lower electronic states, 2 runs (84 to 91 atoms): 31 to 51 s each on 16 vCPUs (AMD EPYC, Intel Xeon).", "rev-vdW-DF2 force constants of an adsorbate by finite differences in the DFT code, 2 runs (91 atoms): 331 to 402 s each on 16 vCPUs (AMD EPYC, Intel Xeon)."]}